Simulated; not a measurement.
{"formula": "HfTiInN", "space_group": "P-3m1", "property": "Bader charges", "method": {"name": "r²SCAN, with Bader's analysis of the density", "program": "our DFT code", "known_error": "In our tests on over 100 crystals, our DFT code's and VASP's mean charges of an element differed by 0.01 e in the median, and by about 0.3 e at most, in perchlorates, where our DFT code's match a calculation with all the electrons."}, "notes": ["A Bader charge is not an oxidation state: in a salt it's usually smaller, and in an alloy it also counts how the atoms share the space.", "Our own script averages the atoms' charges, and gives any maximum of the density on a bond between two like atoms of a non-metal or metalloid to those atoms.", "Electrons between the atoms, as in an electride, count as an atom's unless the density has a maximum there.", "The values leave out spin–orbit coupling."], "values": {"mean_charges_e": {"Hf": 1.41, "Ti": 1.43, "In": -0.86, "N": -1.98}, "mean_basin_volumes_Å3": {"Hf": 14.6, "Ti": 10.5, "In": 25.2, "N": 12.0}}, "structure": {"cell": {"a": 3.164, "c": 14.38}, "sites": [["Hf", "2d", "1/3", "2/3", 0.089], ["Ti", "2d", "1/3", "2/3", 0.4261], ["In", "2d", "1/3", "2/3", 0.7377], ["N", "1a", 0, 0, 0], ["N", "1b", 0, 0, 0.5]], "relaxed_in": "r²SCAN", "starting_structure": "a calculated one, made by putting other elements into a structure from the Materials Project or the Crystallography Open Database and relaxing it with the learned potential PET-OMat"}, "ground_state": {"method": "r²SCAN", "program": "our DFT code", "energy_above_hull_meV_per_atom": 15, "magnetic_order": "none"}, "run_times": {"this_property": ["Our DFT code, r²SCAN single point with Bader charges (8 atoms, 972 k-points): 31 s on 4 vCPUs (AMD EPYC)."]}}